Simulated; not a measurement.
{"formula": "Ni2IrB", "space_group": "Cmcm", "property": "Mössbauer parameters", "of": {"nucleus": "193Ir"}, "method": {"name": "r²SCAN", "program": "dft", "known_error": "These runs use the DFT code's usual PAW data, as the ground state did."}, "notes": ["The hyperfine field rests on the calculated magnetic order, leaves out its orbital and dipolar parts, which can be as large, and isn't given as a value. It has hardly been tested at this nucleus, and may be several times off.", "Spin–orbit coupling is left out, which can move the gradients at and beside Ir. In our tests it moved some heavy elements' by next to nothing, and Bi's in Bi₂Se₃ by over half.", "The gradients are those of the magnetic state, whose order, uneven filling of the orbitals or slight distortion can give a site a gradient or an asymmetry that the structure's symmetry forbids."], "caution": "The crystal's structure or ground state is in some doubt; see the notes after the results.", "structure": {"cell": {"a": 2.838, "b": 8.2, "c": 7.009}, "sites": [["Ni", "8f", 0, 0.1399, 0.0658], ["Ir", "4c", 0, 0.4226, 0.25], ["B", "4c", 0, 0.7247, 0.25]], "relaxed_in": "r²SCAN", "starting_structure": "a calculated one from the Alexandria database"}, "values": {"sites": {"Ir": {"isomer_shift_mm_per_s": -0.31, "quadrupole_splitting_mm_per_s": 1.2, "Vzz_1e21_V_per_m2": 7.76, "asymmetry": 0.16, "Vzz_axis": "along c", "contact_hyperfine_field_T": null}}}, "ground_state": {"method": "r²SCAN", "program": "dft", "energy_above_hull_meV_per_atom": 38, "magnetic_order": "ferromagnetic", "kind_of_order_is_decided_in_this_method": false}, "notes_on_the_results": {"notes": ["The parameters are for atoms at rest. Velocities are for the γ ray of 73 keV. The splitting has the sign of eQVzz, for the ground level's tabulated quadrupole moment Q of +751 mb (Stone, IAEA, INDC(NDS)-0833, 2021).", "At Ir the calculation gives a contact hyperfine field of −10.6 T, counted as positive along the crystal's net spin moment.", "By Löwdin's projections in the DFT code, Ir's d orbitals hold 7.97 electrons, and dxy + dx²−y² − (dxz + dyz)/2 − dz² is −0.24, with z along the axis of Vzz. These counts move charge from anions to cations, so they compare only between sites with like neighbours, and to about 0.03 electron. A positive imbalance makes Vzz more positive, but uneven p orbitals, which aren't counted, often outweigh it.", "The isomer shift is against Ir metal, from the density at the nucleus by a straight line that is fitted to the measured shifts of 7 sites. So few sites make the known error itself unsure, and five of them are complex ions, which we calculated in salts of our own choice.", "The remaining notes are on the crystal's structure and ground state.", "The magnetic order is undecided, since the lowest states are too close to rank with confidence. DFT often gives a metal weak moments that the real one lacks, so this one's may not be real."]}, "run_times": {"this_property": ["r²SCAN single point with electric field gradients (8 atoms, 4,704 k-points, spin-polarised): 1.8 min on 16 vCPUs (Intel Xeon).", "r²SCAN single point with electric field gradients on a coarser k-mesh as a check (8 atoms, 2,304 k-points, spin-polarised): 83 s on 16 vCPUs (Intel Xeon).", "r²SCAN single point (8 atoms, 1,080 k-points, spin-polarised): 48 s on 16 vCPUs (AMD EPYC).", "Together these used 64 vCPU-minutes."]}}